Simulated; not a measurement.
{"formula": "CeAgF5", "space_group": "C2/c", "property": "Bader charges", "method": {"name": "r²SCAN, with Bader's analysis of the density", "program": "our DFT code", "known_error": "In our tests on over 100 crystals, our DFT code's and VASP's mean charges of an element differed by 0.01 e in the median, and by about 0.3 e at most, in perchlorates, where our DFT code's match a calculation with all the electrons."}, "notes": ["Sites are numbered by element in the order of the structure's list, and are given only where an element's atoms differ by 0.05 e or more.", "A Bader charge is not an oxidation state: in a salt it's usually smaller, and in an alloy it also counts how the atoms share the space.", "Our own script averages the atoms' charges, and gives any maximum of the density on a bond between two like atoms of a non-metal or metalloid to those atoms.", "The remaining notes are on the crystal's structure and ground state.", "r²SCAN puts Cu's and Ag's filled d levels too high, so such a compound's gap is typically 1 to 2 eV too narrow, and can close."], "structure": {"cell": {"a": 9.705, "b": 6.948, "c": 8.854, "beta": 116.82}, "sites": [["Ag", "4e", 0, 0.4704, 0.25], ["Ce", "4a", 0, 0, 0], ["F", "4e", 0, 0.0835, 0.25], ["F", "8f", 0.0412, 0.2938, 0.9674], ["F", "8f", 0.241, 0.0589, 0.632]], "relaxed_in": "r²SCAN", "starting_structure": "a calculated one from the Alexandria database"}, "values": {"mean_charges_e": {"Ag": 0.88, "Ce": 2.62, "F": -0.7}, "charges_of_unlike_sites_e": {"F1": -0.75, "F2": -0.69, "F3": -0.69}, "mean_basin_volumes_Å3": {"Ag": 20.5, "Ce": 16.2, "F": 17.5}}, "ground_state": {"method": "r²SCAN", "program": "our DFT code", "energy_above_hull_meV_per_atom": 99, "magnetic_order": "none"}, "notes_on_the_results": {"notes": ["The basins leave out 7% of the cell, where the density is under 0.001 electrons per bohr³."]}, "run_times": {"this_property": ["Our DFT code, r²SCAN single point with Bader charges (14 atoms, 180 k-points): 14 s on 16 vCPUs (AMD EPYC)."]}}